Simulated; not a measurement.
{"formula": "RbI", "space_group": "Fm-3m", "property": "the elastic constants, and the bulk, shear and Young's moduli, in HSE06", "method": {"name": "small strains in HSE06, starting from the crystal as relaxed in HSE06", "program": "dft", "run_in": "HSE06", "as_run": ["The DFT code strained the relaxed crystal in HSE06. Its stresses are corrected for a coarse k-mesh by runs of r²SCAN."], "in_general": "The crystal is relaxed in HSE06, with D3 dispersion if its ground state is in HSE06+D3 or has layers, chains or molecules, and strained slightly along each independent direction, in its magnetic order. Each cell's atoms are relaxed on a coarse k-mesh, and r²SCAN's change of stress on a fine one corrects for that, except in magnetic, correlated or nearly gapless insulators. The moduli are Hill's means at 0 K. The DFT code relaxes the crystal and each strained cell's atoms, and gives the stresses. Our own scripts combine them and fit the constants."}, "notes": ["The DFT code strained the relaxed crystal in HSE06. Its stresses are corrected for a coarse k-mesh by runs of r²SCAN."], "caution": "Some of these results are doubtful; see the notes after them.", "structure": {"cell": {"a": 7.449}, "sites": [["Rb", "4a", 0, 0, 0], ["I", "4b", 0.5, 0.5, 0.5]], "relaxed_in": "HSE06", "starting_structure": "a measured one from the Crystallography Open Database"}, "values": {"bulk_modulus_in_HSE06_in_GPa": 10, "shear_modulus_in_HSE06_in_GPa": 5, "Young's_modulus_in_HSE06_in_GPa": 13}, "notes_on_the_results": {"notes": ["Elastic constants in GPa (atoms relaxed under strains of about 1%): C₁₁ = 23.2, C₁₂ = 3.2, C₄₄ = 3.1.", "A polycrystal, by Hill's mean: bulk modulus 9.9 GPa, shear modulus 5.1 GPa, Young's modulus 13.0 GPa, Poisson's ratio 0.28. The crystal is so anisotropic that the mean is only a rough guide, since Reuss's and Voigt's bounds put the shear modulus between 4.3 and 5.9 GPa.", "Held at the hybrid's lattice and not its own, and with its atoms relaxed, r²SCAN gives a bulk modulus of 10.0 GPa and a shear modulus of 5.3 GPa."]}, "run_times": {"this_calculation": ["r²SCAN relaxation in a fixed cell for the elastic constants, 3 runs (2 atoms, 6×6×6 k-mesh, 1 step): 8 to 13 s each on 4 vCPUs (Intel Xeon), summing to 33 s.", "HSE06 relaxation in a fixed cell for the elastic constants, 2 runs (2 atoms, 3×3×3 k-mesh, 1 step): 12 to 17 s each on 16 vCPUs (Intel Xeon).", "r²SCAN single point for the elastic constants, 4 runs (2 atoms): from 2 s (3×3×3 k-mesh) to 6 s (6×6×6 k-mesh) on 4 vCPUs (Intel Xeon), summing to 16 s.", "Together these used 11 vCPU-minutes."]}}